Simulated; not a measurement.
{"formula": "Li2BaHfS4", "space_group": "I-42m", "property": "relaxed structure and formation energy", "method": {"name": "r²SCAN", "program": "dft", "known_error": "On compounds other than oxides and halides in our tests, it missed measured formation enthalpies by 0.06 eV per atom and volumes by 1.6% on average. Its competing phases and elements may have used any of our builds. Put on one zero, their energies agreed within 0.13 meV per atom in nine of ten, but about one magnetic run in fifty ended in another state."}, "notes": ["A learned potential took the relaxation's first steps, and DFT finished it. No distortion of lower symmetry was looked for, except any that an order of spins or orbitals brings, so the crystal may be unstable against one.", "The values with spin–orbit coupling rest on a further run, with no atom moved. All the others leave it out.", "The hull is built from a list of measured and predicted phases of these elements, in the same method. Most of those were relaxed by a learned potential and then loosely by DFT, which in a few left the potential's cell as it was.", "In our tests the cohesive energies of 22 transition metals missed by 0.4 eV per atom on average, and a compound carries its elements' errors in proportion.", "The formation energy is relative to bcc Li, bcc Ba, hcp Hf and orthorhombic S₈.", "Our list of phases has no other structure of this formula, so none was compared.", "The gap in r²SCAN is typically 20 to 30% too narrow, by our tests."], "values": {"formation_energy_eV_per_atom": -1.848, "energy_above_hull_meV_per_atom": 71, "cohesive_energy_eV_per_atom": 4.77, "band_gap_eV": 3.31, "gap_is_direct": false, "least_direct_gap_eV": 3.49, "density_g_per_cm3": 3.95, "volume_Å3_per_atom": 24.05, "magnetic_order": "none", "formation_energy_with_spin_orbit_eV_per_atom": -1.847, "band_gap_with_spin_orbit_eV": 3.26, "least_direct_gap_with_spin_orbit_eV": 3.43, "dimensions_of_bonding": 3, "is_polar": false, "nearest_neighbours_Å": {"Hf–S": 2.39, "Li–S": 2.54, "Ba–S": 3.19}, "neighbours": {"Li": "4 S at 2.54 Å [LiS₄, with angles of 94 and 149°]", "Ba": "8 S (4 at 3.19 and 4 at 3.38 Å) [BaS₈ triangular dodecahedron]", "Hf": "4 S at 2.39 Å [HfS₄ tetrahedron]", "S": "1 Hf at 2.39 Å, 2 Li at 2.54 Å and 2 Ba at 3.19 and 3.38 Å"}, "shortest_distances_of_other_pairs_Å": {"Li–Ba": 3.99, "Li–Hf": 3.99}, "lowest_mixture_of_other_formulas": [{"formula": "Li2HfS3", "space_group": "C2/m", "share_of_atoms": 0.562, "formation_energy_eV_per_atom": -1.739, "structure_is_from": "Alexandria"}, {"formula": "Ba4HfS6", "space_group": "R-3c", "share_of_atoms": 0.344, "formation_energy_eV_per_atom": -2.325, "structure_is_by_analogy": true}, {"formula": "Li2S", "space_group": "Fm-3m", "share_of_atoms": 0.094, "formation_energy_eV_per_atom": -1.511, "structure_is_from": "the Materials Project"}], "energy_above_that_mixture_meV_per_atom": 71}, "structure": {"cell": {"a": 6.793, "c": 8.337}, "sites": [["Li", "4d", 0, 0.5, 0.25], ["Ba", "2a", 0, 0, 0], ["Hf", "2b", 0, 0, 0.5], ["S", "8i", 0.2018, 0.2018, 0.3324]], "relaxed_in": "r²SCAN", "before_relaxation": {"source": "a calculated one from the Alexandria database", "space_group": "I-42m", "cell": {"a": 6.815, "c": 8.399}, "sites": [["Li", "4d", 0, 0.5, 0.25], ["Ba", "2a", 0, 0, 0], ["Hf", "2b", 0, 0, 0.5], ["S", "8i", 0.2017, 0.2017, 0.3325]]}}, "notes_on_the_results": {"notes": ["Through its 4 S, Li shares edges with 4 Ba, and corners with 4 Li (Li–S–Li 142°) and 4 Hf. Through its 8 S, Ba shares edges with 8 Li and 2 Hf, and corners with 8 Ba and 4 Hf. Through its 4 S, Hf shares edges with 2 Ba, and corners with 8 Li and 4 Ba.", "No moments survive from a start with parallel spins.", "The band gap is indirect, from the zone-boundary point k = (0, 0, 1) to a point near k = (0.67, 0, 0). The least direct gap lies at a point near k = (0.79, 0, 0). Here k is in the reciprocal axes of the conventional cell."]}, "run_times": {"relaxation_and_ground_state": ["The learned potential PET-MAD, first guess at the structure, which DFT may not use (8 atoms): 16 s on 4 vCPUs (AMD EPYC).", "r²SCAN single point, 3 runs (8 atoms): from 6 s (3×3×3 k-mesh) to 14 s (75 k-points, spin-polarised) on 4 vCPUs (Intel Xeon), summing to 29 s.", "r²SCAN relaxation (8 atoms, 75 k-points, 5 steps): 11 s on 4 vCPUs (Intel Xeon).", "r²SCAN single point with band energies, 4 runs (8 atoms, 75 k-points): from 12 s (bands at 15 k-points) to 25 s (bands at 60 k-points) on 4 vCPUs (Intel Xeon), summing to 71 s.", "r²SCAN+SOC single point with band energies (8 atoms, 3×3×3 k-mesh, bands at 12 k-points): 18 s on 4 vCPUs (Intel Xeon).", "Together these used 9.7 vCPU-minutes."]}}